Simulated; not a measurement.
{"formula": "Ca6Te5", "space_group": "C2/m", "property": "spin–orbit splittings at the band edges", "method": {"name": "r²SCAN with spin–orbit coupling", "program": "dft", "known_error": "In our tests on 11 semiconductors with no atom heavier than tellurium, r²SCAN's split-off energies were typically 5% under the measured ones (in Carrier and Wei, arXiv:cond-mat/0403409), while its gaps are usually too narrow, and its spin splittings have had only one test against measurement (Sakano et al., arXiv:1205.3005)."}, "notes": ["The bands, and so the gap, were made self-consistent with spin–orbit coupling, with no atom moved.", "The crystal has an inversion, which with time reversal keeps every level twofold, so no band's spins are split.", "Coordinates of k are in the reciprocal axes of the conventional cell."], "caution": "The crystal's structure or ground state is in some doubt; see the notes after the results.", "structure": {"cell": {"a": 7.691, "b": 13.314, "c": 7.692, "beta": 109.52}, "sites": [["Ca", "4i", 0.2582, 0, 0.7465], ["Ca", "8j", 0.2432, 0.3382, 0.7445], ["Te", "2a", 0, 0, 0], ["Te", "4g", 0, 0.331, 0], ["Te", "4h", 0, 0.1664, 0.5]], "relaxed_in": "r²SCAN+rVV10", "starting_structure": "a calculated one from the Alexandria database"}, "values": {"r²SCAN_gap_without_the_coupling_eV": 0.46, "r²SCAN_gap_with_the_coupling_eV": 0.46, "valence_top_at": "near k = (0.31, 0.25, 0.27)", "conduction_bottom_at": "zone-boundary point k = (0, 1, 0)", "valence_spin_splitting_meV": 0, "valence_spin_splitting_coefficient_α_eV_Å": 0, "conduction_spin_splitting_meV": 0, "conduction_spin_splitting_coefficient_α_eV_Å": 0}, "ground_state": {"method": "r²SCAN+rVV10", "program": "dft", "energy_above_hull_meV_per_atom": 68, "magnetic_order": "none"}, "notes_on_the_results": {"notes": ["Without the coupling, neither edge is a threefold level that lies clear of the other bands, so no split-off energy is given.", "The remaining notes are on the crystal's structure and ground state.", "In r²SCAN+rVV10, a gap as narrow as this crystal's is often half the real one, or less."]}, "run_times": {"this_property": ["r²SCAN single point, 2 runs (11 atoms): 8 s (3×3×3 k-mesh) and 18 s (96 k-points) on 4 vCPUs (AMD EPYC).", "r²SCAN single point with band energies, 2 runs (11 atoms, 4×4×4 k-mesh): 11 s (bands at 35 k-points) and 17 s (bands at 95 k-points) on 16 vCPUs (AMD EPYC).", "r²SCAN single point with band energies (11 atoms, 4×4×4 k-mesh, bands at 15 k-points): 19 s on 4 vCPUs (AMD EPYC).", "r²SCAN+SOC single point with band energies (11 atoms, 36 k-points, with a search for the band edges over many further k-points): 19 s on 16 vCPUs (AMD EPYC).", "Together these used 16 vCPU-minutes."]}}